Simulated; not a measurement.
{"formula": "SrCe2PuAs4", "space_group": "P2/m", "property": "Bader charges", "method": {"name": "r²SCAN+rVV10, with Bader's analysis of the density", "program": "our DFT code", "known_error": "In our tests on over 100 crystals, our DFT code's and VASP's mean charges of an element differed by 0.01 e in the median, and by about 0.3 e at most, in perchlorates, where our DFT code's match a calculation with all the electrons."}, "notes": ["A Bader charge is not an oxidation state: in a salt it's usually smaller, and in an alloy it also counts how the atoms share the space.", "Our own script averages the atoms' charges, and gives any maximum of the density on a bond between two like atoms of a non-metal or metalloid to those atoms.", "The values leave out spin–orbit coupling.", "The remaining notes are on the crystal's structure and ground state.", "r²SCAN leaves the 4f electron of trivalent Ce at the Fermi level, which can make an insulator a metal. A partly filled 4f shell has several states in r²SCAN, and a calculation can end in one that is up to 0.1 eV per atom above the lowest.", "A partly filled 5f shell has several states in r²SCAN, and a calculation can end in one that is up to 0.1 eV per atom above the lowest, with another gap and another ranking of the magnetic orders. In our tests, r²SCAN's volumes for metals with moments on plutonium ran from 6% too small to 10% too large.", "The ground state's moments on plutonium are the spins alone, without the orbital moments that spin–orbit coupling brings. The real moments on plutonium, and their order, may be quite different, and in many such metals they vanish.", "Spin–orbit coupling, which is left out, splits the 5f bands of plutonium, and DFT can miss strong correlation in them, so the real states at the Fermi level may be quite different.", "r²SCAN+rVV10 can give a metal moments that are too large, or that the real one lacks, and can choose the wrong order."], "caution": "Some of these results are doubtful; see the notes after them.", "structure": {"cell": {"a": 7.395, "b": 4.265, "c": 7.415, "beta": 109.37}, "sites": [["Sr", "1a", 0, 0, 0], ["Ce", "1e", 0.5, 0.5, 0], ["Ce", "1g", 0.5, 0, 0.5], ["Pu", "1f", 0, 0.5, 0.5], ["As", "2m", 0.255, 0, 0.7393], ["As", "2n", 0.2656, 0.5, 0.2694]], "relaxed_in": "r²SCAN+rVV10", "starting_structure": "a calculated one from the Alexandria database"}, "values": {"mean_charges_e": null}, "ground_state": {"method": "r²SCAN+rVV10", "program": "our DFT code", "energy_above_hull_meV_per_atom": 9, "magnetic_order": "ferrimagnetic", "kind_of_order_is_decided_in_this_method": false}, "notes_on_the_results": {"notes": ["A run for this analysis departs from the ground state's: a moment differs by 0.15 μB. So one of the two isn't converged, or they are in different states. For that reason its figures, which follow, don't count as the crystal's values.", "Bader charges, in e, as each element's mean: Sr +1.41, Ce +1.66, Pu +1.57 and As −1.58.", "The atoms' regions have mean volumes, in Å³, of: Sr 19.1, Ce 21.2, Pu 22.8 and As 34.1.", "The remaining notes are on the crystal's structure and ground state.", "The magnetic order is undecided, since the lowest states are too close to rank with confidence.", "A further run with spin–orbit coupling ended with markedly other moments than the ground state's, which may or may not be the coupling's doing."]}, "run_times": {"this_property": ["Our DFT code, r²SCAN+rVV10 single point with Bader charges (8 atoms, 432 k-points, spin-polarised): 6.7 min on 16 vCPUs (Intel Xeon)."]}}